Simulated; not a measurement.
{"formula": "Mg2SiO4", "space_group": "Pnma", "property": "an insulator's quasiparticle gap, with spin–orbit coupling", "method": {"name": "G₀W₀ with spin–orbit coupling, starting from the crystal as relaxed in r²SCAN", "program": "dft", "run_in": "G₀W₀ from r²SCAN", "as_run": ["G₀W₀ from r²SCAN, by the DFT code, on the structure that r²SCAN relaxed in the DFT code, with the screening's full dependence on frequency and without phonons."], "in_general": "One step of many-body perturbation theory corrects the band edges, usually r²SCAN's. With elements beyond Ni, each then moves as spin–orbit coupling moves it in r²SCAN. Excitons and phonons are left out. On 23 heavy-atom crystals it missed measured gaps by 0.2 eV on average and 0.9 at worst, mostly too wide. Beyond those, CsF's was 0.8 too narrow. Copper's filled d levels make gaps about 1 eV too narrow, probably partly because our basis is incomplete. The DFT code calculates the quasiparticle levels, and r²SCAN's with and without the coupling. Our own scripts extrapolate the first in plane waves and k-points, interpolate them onto the crystal's denser bands, and add the coupling's effect.", "caveats": ["Leaving out phonons usually makes such a gap too wide, but G₀W₀ itself can fall short here, and the two errors then partly cancel: against measured gaps with the phonons' narrowing removed, G₀W₀ from r²SCAN was 0.3 eV too narrow in MgO and 0.9 in LiF.", "No parameter was fitted to measurement, but r²SCAN is G₀W₀'s usual start here because it came nearest to measured gaps in tests, which may have included this crystal."]}, "notes": ["G₀W₀ from r²SCAN, by the DFT code, on the structure that r²SCAN relaxed in the DFT code, with the screening's full dependence on frequency and without phonons.", "Leaving out phonons usually makes such a gap too wide, but G₀W₀ itself can fall short here, and the two errors then partly cancel: against measured gaps with the phonons' narrowing removed, G₀W₀ from r²SCAN was 0.3 eV too narrow in MgO and 0.9 in LiF."], "structure": {"cell": {"a": 10.183, "b": 5.974, "c": 4.752}, "sites": [["Mg", "4a", 0, 0, 0], ["Mg", "4c", 0.2233, 0.25, 0.4911], ["Si", "4c", 0.4062, 0.25, 0.9259], ["O", "4c", 0.0535, 0.25, 0.722], ["O", "4c", 0.4084, 0.25, 0.266], ["O", "8d", 0.163, 0.5326, 0.2765]], "relaxed_in": "r²SCAN", "starting_structure": "a measured one from the Crystallography Open Database"}, "values": {"band_gap_by_G₀W₀_in_eV": 8.39, "least_direct_gap_by_G₀W₀_in_eV": 8.39, "excess_of_the_least_direct_gap_over_the_band_gap_by_G₀W₀_in_eV": 0}, "notes_on_the_results": {"notes": ["Band gap by G₀W₀: 8.39 eV, direct, at Γ. No atom is heavy enough for spin–orbit coupling to matter, so it wasn't calculated.", "In r²SCAN, G₀W₀'s two edge states lie 5.66 eV apart. With bare exact exchange in place of r²SCAN's exchange and correlation they would lie 15.4 eV apart, so screening takes back 7.0 eV. The quasiparticles' weights Z are 0.81 at the top and 0.87 at the bottom.", "Convergence: 24 k-points, with the screening and the empty bands cut off at 100 eV, give an unconverged 7.77 eV. Extrapolating the mesh, from 8 and 24 points, changes that by −0.01 eV. Extrapolating the basis, by runs with harder PAW files and cutoffs of up to 260 eV on a coarser mesh, and by a remainder that is fitted to higher cutoffs in small cells, changes it by +0.63 eV. The numerical error is about ±0.09 eV, mostly from the basis."], "on_the_method": {"caveats": ["The numerical error is about ±0.09 eV, mostly from the basis."], "uncertainty_of_the_calculation": {"band gap": "0.09 eV"}}}, "run_times": {"this_calculation": ["G₀W₀@r²SCAN quasiparticle energies with their ground state, 4 runs (28 atoms): from 76 s (2 k-points, 753 bands, 100 eV screening cutoff) to 7.3 min (2 k-points, 1,487 bands, 165 eV screening cutoff) on 4 vCPUs (Intel Xeon), summing to 18 min.", "G₀W₀@r²SCAN quasiparticle energies with their ground state, 2 runs (28 atoms): 4.2 min (24 k-points, 753 bands, 100 eV screening cutoff) and 7.6 min (2 k-points, 2,848 bands, 260 eV screening cutoff) on 16 vCPUs (AMD EPYC).", "r²SCAN single point with band energies (28 atoms, 36 k-points, bands at 7 k-points): 15 s on 4 vCPUs (Intel Xeon).", "Together these used 4.4 vCPU-hours."]}}